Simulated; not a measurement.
{"formula": "Rb5SbO5", "space_group": "C2/c", "property": "Mössbauer parameters", "of": {"nucleus": "121Sb"}, "method": {"name": "r²SCAN", "program": "our DFT code", "known_error": "In our tests its isomer shifts missed 16 measured ones by 0.5 mm/s on average, and its quadrupole couplings missed 83 measured ones of various elements, three of them Sb's, by 10% in the median."}, "notes": ["The parameters are for atoms at rest. Velocities are for the γ ray of 37.13 keV. The coupling is eQVzz, for the ground level's tabulated quadrupole moment Q of −543 mb (Stone, IAEA, INDC(NDS)-0833, 2021).", "The isomer shift is against InSb, from the density at the nucleus by a straight line that is fitted to the measured shifts of 16 sites. In our tests that line put InSb itself at +0.47 mm/s, and not at zero. How well it ranks similar crystals hasn't been tested.", "Spin–orbit coupling is left out, which can move the gradients at and beside Sb. In our tests it moved some heavy elements' by next to nothing, and Bi's in Bi₂Se₃ by over half.", "The remaining notes are on the crystal's structure and ground state.", "The gap in r²SCAN is typically 20 to 30% too narrow, by our tests."], "caution": "The crystal's structure or ground state is in some doubt; see the notes after the results.", "values": {"sites": {"Sb": {"isomer_shift_mm_per_s": 6.58, "quadrupole_coupling_mm_per_s": 1.47, "Vzz_1e21_V_per_m2": -3.36, "asymmetry": 0.65, "Vzz_axis": "towards a neighbouring O"}}}, "structure": {"cell": {"a": 7.221, "b": 11.852, "c": 11.321, "beta": 106.36}, "sites": [["Rb", "4e", 0, 0.0596, 0.25], ["Rb", "8f", 0.1057, 0.1372, 0.5418], ["Rb", "8f", 0.1184, 0.3995, 0.0999], ["Sb", "4e", 0, 0.6494, 0.25], ["O", "4e", 0, 0.8146, 0.25], ["O", "8f", 0.1542, 0.3513, 0.627], ["O", "8f", 0.2022, 0.4373, 0.8671]], "relaxed_in": "r²SCAN", "starting_structure": "a guess, made by putting other elements into another crystal's structure, and relaxing or resizing it with learned potentials"}, "ground_state": {"method": "r²SCAN", "program": "our DFT code", "energy_above_hull_meV_per_atom": 0, "magnetic_order": "none"}, "notes_on_the_results": {"notes": ["By Löwdin's projections, Sb's valence shell holds 1.07 s and 1.91 p electrons, of which the p orbital along the axis of Vzz holds 0.63 electrons, and the two across it 0.64 each on average. These counts move charge from anions to cations, so they compare only between sites with like neighbours, and to about 0.03 electron. In our tests an imbalance of under 0.2 electron followed the gradient poorly. In a few test crystals an s electron was worth about −19 mm/s of shift, and a p electron +1.", "The remaining notes are on the crystal's structure and ground state.", "Only estimates put some other structures of this formula higher, so one may still be lower. They rest partly on a stored DFT result in ABINIT's r²SCAN, shifted by a fit to the scale of our DFT code's r²SCAN, and partly on a structure that a learned potential relaxed, and DFT didn't."]}, "run_times": {"this_property": ["Our DFT code, r²SCAN single point with electric field gradients (22 atoms, 96 k-points): 6 s on 16 vCPUs (AMD EPYC).", "Our DFT code, r²SCAN single point (22 atoms, 96 k-points): 8 s on 16 vCPUs (AMD EPYC).", "Together these used 3.7 vCPU-minutes."]}}